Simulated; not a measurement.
{"formula": "GaPO3S", "space_group": "P1", "property": "Bader charges", "method": {"name": "r²SCAN, with Bader's analysis of the density", "program": "our DFT code", "known_error": "In our tests on over 100 crystals, our DFT code's and VASP's mean charges of an element differed by 0.01 e in the median, and by about 0.3 e at most, in perchlorates, where our DFT code's match a calculation with all the electrons."}, "notes": ["A Bader charge is not an oxidation state: in a salt it's usually smaller, and in an alloy it also counts how the atoms share the space.", "Our own script averages the atoms' charges, and gives any maximum of the density on a bond between two like atoms of a non-metal or metalloid to those atoms.", "The remaining notes are on the crystal's structure and ground state.", "The gap in r²SCAN is typically 20 to 30% too narrow, by our tests."], "structure": {"cell": {"a": 4.85, "b": 5.02, "c": 5.343, "alpha": 113.94, "beta": 92.69, "gamma": 117.66}, "sites": [["Ga", "1a", 0, 0, 0], ["P", "1a", 0.7447, 0.4918, 0.2382], ["O", "1a", 0.4117, 0.2733, 0.2646], ["O", "1a", 0.7332, 0.7451, 0.1532], ["O", "1a", 0.8479, 0.2773, 0.0122], ["S", "1a", 0.1071, 0.7341, 0.6072]], "relaxed_in": "r²SCAN", "starting_structure": "a calculated one from the Open Quantum Materials Database"}, "values": {"mean_charges_e": {"Ga": 1.86, "P": 3.46, "O": -1.49, "S": -0.85}, "mean_basin_volumes_Å3": {"Ga": 10.1, "P": 4.2, "O": 17.6, "S": 32.5}}, "ground_state": {"method": "r²SCAN", "program": "our DFT code", "energy_above_hull_meV_per_atom": 57, "magnetic_order": "none"}, "run_times": {"this_property": ["Our DFT code, r²SCAN single point with Bader charges (6 atoms, 432 k-points): 26 s on 4 vCPUs (AMD EPYC)."]}}